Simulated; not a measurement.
{"formula": "Sr2H3F", "space_group": "Pmc2_1", "property": "electric field gradients and quadrupole couplings", "method": {"name": "r²SCAN", "program": "dft", "known_error": "In our tests on 74 crystals, 83 quadrupole couplings of various elements lay typically 10% from the measured ones, and within 25% four times in five, though small ones can be far off."}, "notes": ["The gradients are for atoms at rest. Vzz is the tensor's principal value of largest size. A coupling is the size of eQVzz/h, for the isotope's tabulated quadrupole moment Q (Stone, IAEA, INDC(NDS)-0833, 2021). A site's number counts its element's sites in the structure's order.", "Our tests had no ²H.", "The remaining notes are on the crystal's structure and ground state.", "The gap in r²SCAN is typically 20 to 30% too narrow, by our tests."], "caution": "Some of these results are doubtful; see the notes after them.", "structure": {"cell": {"a": 3.773, "b": 7.333, "c": 6.279}, "sites": [["Sr", "2a", 0, 0.1318, 0], ["Sr", "2b", 0.5, 0.3634, 0.4877], ["H", "2a", 0, 0.1815, 0.3846], ["H", "2a", 0, 0.4246, 0.7742], ["H", "2b", 0.5, 0.3204, 0.1001], ["F", "2b", 0.5, 0.0773, 0.7139]], "relaxed_in": "r²SCAN", "starting_structure": "a calculated one from the Alexandria database"}, "values": {"sites": {"Sr1": {"Vzz_1e21_V_per_m2": -3.4, "asymmetry": 0.95, "isotope": "87Sr", "quadrupole_coupling_size_MHz": 25.1, "highest_NQR_line_MHz": 3.86}, "Sr2": {"Vzz_1e21_V_per_m2": -2.86, "asymmetry": 0.79, "isotope": "87Sr", "quadrupole_coupling_size_MHz": 21.1, "highest_NQR_line_MHz": 3.33}, "H1": {"Vzz_1e21_V_per_m2": 0.083, "asymmetry": 0.69, "Vzz_axis": "at 52° to its shortest bond (to Sr)", "isotope": "2H", "quadrupole_coupling_size_MHz": 0.0057, "highest_NQR_line_MHz": 0.0053}, "H2": {"Vzz_1e21_V_per_m2": -0.038, "asymmetry": 0.31, "Vzz_axis": "at 22° to its shortest bond (to Sr)", "isotope": "2H", "quadrupole_coupling_size_MHz": 0.0026, "highest_NQR_line_MHz": 0.0022}, "H3": {"Vzz_1e21_V_per_m2": 0.099, "asymmetry": 0.29, "Vzz_axis": "at 33° to its shortest bond (to Sr)", "isotope": "2H", "quadrupole_coupling_size_MHz": 0.0069, "highest_NQR_line_MHz": 0.0056}, "F": {"Vzz_1e21_V_per_m2": -1.43, "asymmetry": 0.26}}}, "ground_state": {"method": "r²SCAN", "program": "dft", "energy_above_hull_meV_per_atom": 22, "magnetic_order": "none"}, "notes_on_the_results": {"notes": ["Where the asymmetry is near 1, Vzz's sign and axis say little."]}, "run_times": {"this_property": ["r²SCAN single point with electric field gradients (12 atoms, 224 k-points): 18 s on 4 vCPUs (Intel Xeon)."]}}